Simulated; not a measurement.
{"formula": "C12H24MnN6O8", "space_group": "P-1", "property": "relaxed structure and formation energy", "method": {"name": "r²SCAN+rVV10", "program": "dft", "known_error": "On molecular and organic crystals with hydrogen in our tests, none with a Hubbard U, it put 14 formation energies 0.1 eV per atom below their measured enthalpies, and made volumes 5% too small, on average. Its competing phases and elements may have used any of our builds. Put on one zero, their energies agreed within 0.13 meV per atom in nine of ten, but about one magnetic run in fifty ended in another state."}, "notes": ["The hull is built from a list of measured and predicted phases of these elements, in the same method. Most of those were relaxed by a learned potential and then loosely by DFT, which in a few left the potential's cell as it was.", "In our tests the cohesive energies of 22 transition metals missed by 0.4 eV per atom on average, and a compound carries its elements' errors in proportion.", "The formation energy leaves out zero-point energy, which matters with so much hydrogen, and in our tests those of compounds rich in N–H bonds lay 0.06 to 0.19 eV per atom below their measured enthalpies.", "The cohesive energy is relative to free atoms, and not to free molecules.", "An organic compound can lie far above the hull and still keep, since its bonds change only over high barriers.", "The groups are judged by their atoms' distances, and leave out bonds to metals.", "A label such as N1 counts that element's sites, in the structure's order.", "The formation energy is relative to N₂ molecules, H₂ molecules, antiferromagnetic δ-Mn (lower in r²SCAN+rVV10 than its usual form), graphite and O₂ molecules.", "Our list of phases has no other structure of this formula, so none was compared.", "Without a U, the gap in r²SCAN+rVV10 of a compound with moments on an open d shell can be several times too narrow.", "r²SCAN+rVV10 can choose the wrong magnetic order, or give one to a crystal that really has none."], "caution": "Some of these results are doubtful; see the notes after them.", "values": {"formation_energy_eV_per_atom": -0.513, "energy_above_hull_meV_per_atom": 132, "cohesive_energy_eV_per_atom": 4.51, "band_gap_eV": 1.31, "gap_is_direct": false, "least_direct_gap_eV": 1.5, "density_g_per_cm3": 1.59, "volume_Å3_per_atom": 8.92, "magnetic_order": "ferromagnetic", "kind_of_order_is_decided_in_this_method": false, "net_moment_μB_per_formula_unit": 5.0, "covalent_groups_of_non_metals_per_formula_unit": {"C4H5N3": 2, "H2O": 4, "C2H3O2": 2}, "dimensions_of_bonding": 0, "is_polar": false, "nearest_neighbours_Å": {"H–O": 0.98, "N–H": 1.02, "H–C": 1.08, "C–O": 1.25, "N–C": 1.32, "Mn–O": 2.13}, "neighbours": {"N1": "2 H at 1.02 Å (120° apart) and 1 C at 1.34 Å", "N2": "2 C at 1.32 and 1.35 Å (118° apart) and 1 Mn at 2.30 Å", "N3": "2 C at 1.33 and 1.34 Å (117° apart)", "H1": "1 O at 0.98 Å, facing 1 O at 1.77 Å (O–H···O 170°)", "H2, H7, H9, H10, H11 and H12": "1 C at 1.08 to 1.09 Å", "H3 and H4": "1 N at 1.02 Å, facing 1 O at 1.80 to 1.99 Å (N–H···O 171 to 178°)", "H5 and H8": "1 O at 0.98 to 0.99 Å, facing 1 O at 1.71 to 1.73 Å (O–H···O 163 to 166°)", "H6": "1 O at 0.99 Å, facing 1 N at 1.77 Å (O–H···N 166°)", "Mn": "4 O (2 at 2.13 and 2 at 2.18 Å) and 2 N at 2.30 Å [MnO₄N₂ octahedron]", "C1, C3 and C4": "1 H at 1.08 to 1.09 Å, 1 N at 1.32 to 1.35 Å and 1 C at 1.38 to 1.42 Å (N–C–C 120 to 123°)", "C2": "2 N at 1.34 Å and 1 C at 1.42 Å", "C5": "2 O at 1.25 and 1.28 Å (123° apart) and 1 C at 1.51 Å", "C6": "3 H at 1.09 Å and 1 C at 1.51 Å", "O1": "2 H at 0.98 Å (109° apart)", "O2": "1 C at 1.28 Å and 1 Mn at 2.18 Å (C–O–Mn 130°)", "O3": "2 H at 0.99 Å (102° apart) and 1 Mn at 2.13 Å", "O4": "1 C at 1.25 Å"}, "lowest_mixture_of_other_formulas": [{"formula": "NH4CH2O2N", "space_group": "Ibam", "share_of_atoms": 0.378, "formation_energy_eV_per_atom": -0.731, "structure_is_from": "the Materials Project"}, {"formula": "NH3·H2O", "space_group": "Pbca", "share_of_atoms": 0.343, "formation_energy_eV_per_atom": -0.675}, {"formula": "C", "share_of_atoms": 0.201}, {"formula": "MnO(OH)", "space_group": "P2_1/c", "share_of_atoms": 0.078, "formation_energy_eV_per_atom": -1.754, "structure_is_from": "the Materials Project"}], "energy_above_that_mixture_meV_per_atom": 132}, "structure": {"cell": {"a": 6.907, "b": 8.558, "c": 9.054, "alpha": 100.74, "beta": 97.19, "gamma": 117.03}, "sites": [["N", "2i", 0.1004, 0.4894, 0.6643], ["N", "2i", 0.1709, 0.2897, 0.9694], ["N", "2i", 0.2496, 0.6253, 0.9276], ["H", "2i", 0.0439, 0.8543, 0.6581], ["H", "2i", 0.0415, 0.1849, 0.7329], ["H", "2i", 0.016, 0.3743, 0.5736], ["H", "2i", 0.1156, 0.6095, 0.6511], ["H", "2i", 0.2855, 0.8789, 0.648], ["H", "2i", 0.2576, 0.8362, 0.9326], ["H", "2i", 0.3097, 0.425, 0.2037], ["H", "2i", 0.3671, 0.0106, 0.0702], ["H", "2i", 0.3128, 0.136, 0.5553], ["H", "2i", 0.3842, 0.7299, 0.1628], ["H", "2i", 0.3599, 0.3444, 0.5179], ["H", "2i", 0.4166, 0.7085, 0.4588], ["Mn", "1a", 0, 0, 0], ["C", "2i", 0.1193, 0.3064, 0.8299], ["C", "2i", 0.1574, 0.476, 0.8065], ["C", "2i", 0.2688, 0.4409, 0.09], ["C", "2i", 0.3072, 0.6067, 0.0669], ["C", "2i", 0.3348, 0.1396, 0.3254], ["C", "2i", 0.4046, 0.2368, 0.4958], ["O", "2i", 0.1293, 0.8251, 0.5899], ["O", "2i", 0.1537, 0.1195, 0.2472], ["O", "2i", 0.2742, 0.9604, 0.9626], ["O", "2i", 0.451, 0.0788, 0.2676]], "relaxed_in": "r²SCAN+rVV10", "before_relaxation": {"source": "a measured one from the Crystallography Open Database", "space_group": "P-1", "cell": {"a": 7.076, "b": 8.541, "c": 9.516, "alpha": 100.87, "beta": 105.04, "gamma": 110.25}, "sites": [["N", "2i", 0.1301, 0.4802, 0.6732], ["N", "2i", 0.1498, 0.2758, 0.9722], ["N", "2i", 0.2601, 0.6077, 0.9338], ["H", "2i", 0.03, 0.851, 0.647], ["H", "2i", 0.0537, 0.1977, 0.7497], ["H", "2i", 0.062, 0.388, 0.591], ["H", "2i", 0.154, 0.585, 0.663], ["H", "2i", 0.227, 0.864, 0.641], ["H", "2i", 0.263, 0.846, 0.94], ["H", "2i", 0.2803, 0.4147, 0.1914], ["H", "2i", 0.358, 0.003, 0.053], ["H", "2i", 0.3658, 0.1414, 0.5402], ["H", "2i", 0.3665, 0.683, 0.1576], ["H", "2i", 0.4085, 0.3248, 0.5145], ["H", "2i", 0.4097, 0.7431, 0.4637], ["Mn", "1a", 0, 0, 0], ["C", "2i", 0.1154, 0.2964, 0.8351], ["C", "2i", 0.1692, 0.4628, 0.8141], ["C", "2i", 0.2478, 0.4231, 0.0927], ["C", "2i", 0.2999, 0.5845, 0.0717], ["C", "2i", 0.3583, 0.137, 0.3229], ["C", "2i", 0.438, 0.2229, 0.4942], ["O", "2i", 0.0946, 0.8236, 0.5904], ["O", "2i", 0.17, 0.1113, 0.2465], ["O", "2i", 0.2647, 0.9463, 0.9659], ["O", "2i", 0.4808, 0.0959, 0.2684]]}}, "measured": ["Measured at an unlisted temperature: a = 7.076 Å, b = 8.541 Å, c = 9.516 Å, α = 100.87°, β = 105.04° and γ = 110.25° (Gao and Ng, Acta Crystallographica E, 2011; COD 2231160). The relaxed volume is 8.3% smaller. In the measured cell, the relaxed fractional coordinates put the farthest atom 0.44 Å from its measured place."], "notes_on_the_results": {"notes": ["DFT reaches this structure both by itself and after a learned potential has taken the relaxation's first steps. No distortion of lower symmetry was looked for, except any that an order of spins or orbitals brings, so the crystal may be unstable against one.", "Another state ties with parallel spins, which are shown by convention.", "The lowest orders that were compared lie within 1 meV per magnetic atom of each other, so in this method the crystal would order only below about 10 K, if at all, unless other pairs of spins couple more strongly.", "Its volume ends 8% smaller than in the measured structure from which it began. The calculation leaves out thermal and zero-point expansion.", "The strongest bonds, judged by their lengths, form separate MnC₁₂O₆N₆H₂₀ and H₂O groups, and the shortest contact between those is H–O at 1.73 Å. Between atoms other than H it is O–O at 2.69 Å.", "The magnetic order is undecided, since the lowest states are too close to rank with confidence.", "The gap depends on the order: in r²SCAN+rVV10 and on the same k-points, another state, with opposed spins and no net moment, has a gap that is 0.17 eV wider.", "The band gap runs from the top of the valence bands at the zone-boundary point k = (−0.5, 0.5, 0.5) in the majority spin to the bottom of the conduction bands at the zone-boundary point k = (0, 0, 0.5) in the other. The least direct gap within one spin lies at a point near k = (0.39, −0.61, 0.46). Here k is in the reciprocal axes of the conventional cell."]}, "run_times": {"relaxation_and_ground_state": ["The learned potential PET-OMat, first guess at the structure, which DFT may not use (51 atoms): 38 s on 4 vCPUs (AMD EPYC).", "r²SCAN+rVV10 single point, 23 runs (spin-polarised): from 8 s (51 atoms, 24 k-points, light settings) to 56 s (51 atoms, 120 k-points) on 16 vCPUs (AMD EPYC), summing to 7.3 min.", "r²SCAN+rVV10 relaxation, 9 runs (spin-polarised): from 12 s (51 atoms, 18 k-points, 2 steps) to 78 s (102 atoms, 12 k-points, 18 steps) on 16 vCPUs (AMD EPYC), summing to 6.5 min.", "r²SCAN+rVV10 single point with band energies, 3 runs (51 atoms, 120 k-points, spin-polarised): from 36 s (bands at 30 k-points) to 58 s (bands at 93 k-points) on 16 vCPUs (AMD EPYC), summing to 2.4 min.", "Together these used 4.3 vCPU-hours."]}}